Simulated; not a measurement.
{"what": "Modifying a surface, as before an etch: Se replaced by O, on a monolayer of MoSe₂", "coverage": "1 exchange in the cell, which is 0.7 per nm², or 1/16 for each (1×1) cell of the unreconstructed face", "series": "The coverage changes, through 1, 4, 8 and 12 in the cell.", "method": "Plane-wave PAW DFT in our DFT code, with a smooth cutoff centred on 570 eV, a Γ-centred 3×3 mesh, a dipole correction, and Gaussian smearing of 0.02 eV, extrapolated to zero. Slabs and gases were relaxed in r²SCAN+rVV10. RPBE, rev-vdW-DF2 and HSE06 are single points on the r²SCAN+rVV10 structures and lattice, and of those only rev-vdW-DF2 has dispersion. The cell keeps the untreated lattice, so a modified layer can be strained. Energies have no zero-point, thermal or spin–orbit terms, and none is a barrier. Each slab's energy had a search for lower electronic states, spin-polarised ones included (a lighter one in HSE06). Each gas is the lowest of a few shapes, in each functional's own lowest spin, which needn't be the measured ground state.", "starting_surface": "Mo₁₆Se₃₂, over 151.4 Å². The sheet has the bulk crystal's lattice, and its lowest plane of atoms is held.", "search": "Basin hopping with short anneals, on the learned potential PET-MAD-S (1.6), which has no spin, tried 4,833 structures, with the added atoms on the surface, in its bonds and beneath it. The lowest structures on like materials were also tried here, first on a learned potential. The surface's own atoms could move, but none was added or lost beyond the exchange, which fixes only the net composition. A structure didn't count if a molecule had come off, if two like added atoms had bonded, if one lay among the held atoms, or if it stood over 6 Å above the starting top. DFT calculated 1 of them and relaxed 1, with PET-MAD-S choosing the optimiser's steps. The lowest in this cell needn't be the real surface's form, nor one that it can reach.", "known_errors": "This surface's values haven't been checked against measurements. On elemental metals, r²SCAN+rVV10 overbound 14 measured adatoms by a mean 12% of their bonds (0.41 eV), and RPBE erred by 5%. Against nine measured enthalpies of reactions among main-group gases, the bare electronic energies were off by a mean 2% (0.16 eV) in r²SCAN+rVV10, 8% in RPBE, 5% in rev-vdW-DF2 and 2% in HSE06. Against four of tungsten's fluorides, which also lack spin–orbit coupling, r²SCAN+rVV10 overbound by a mean 7% (0.9 eV). Removal energies haven't been checked against measurements, and aren't etch rates. They can jump by several eV between coverages, with how well the hole heals. Of about 1,600 whose remaining atoms another calculation also reached, a fifth were over 10% lower with the rest in its lowest known form. RPBE's removal energies can be far below the others'. In one test each on Si, TiN and HfO₂, relaxing the slabs in RPBE at its own volume raised them by 1, 5 and 19% (up to 0.65 eV), which closed under a fifth of that difference. A second search, twice as hard and from another seed, ended over 0.05 eV a cell above or below the first in 3 of 78 plain overlayers, and in 33 of 76 rebuilt layers. Those 33 differed by a median 3% of the mean reaction energy (0.04 eV), and four by over 10%. On the same structures and one k-point, VASP differed from our DFT code by a mean 0.7% in both 173 reaction energies (0.01 eV) and 100 removal energies (0.03 eV).", "lowest_structure_in_r²SCAN+rVV10": "The added atoms lie on the surface, and break none of its back bonds.", "reaction_energies_eV (negative is downhill)": [{"reaction": "Se(surface) + H₂O(g) → O(surface) + H₂Se(g)", "mean_from_the_starting_surface": {"r²SCAN+rVV10": 1.52, "RPBE": 1.23, "rev-vdW-DF2": 1.45, "HSE06": 1.84}, "methods_on_its_sign": "they agree"}, {"reaction": "Se(surface) + 1/2 O₂(g) → O(surface) + 1/2 Se₂(g)", "mean_from_the_starting_surface": {"r²SCAN+rVV10": -0.53, "RPBE": -0.79, "rev-vdW-DF2": -0.61, "HSE06": -0.25}, "methods_on_its_sign": "they agree"}], "taking_off_an_atom": {"about": "The energy to take one atom of the surface into the gas, alone or with ligands from within 5 Å. PET-MAD-S ranked up to 12 unlike atoms that have enough within that reach, mostly with only their own and the nearest others, and DFT relaxed what the easiest of those left behind. That had no further search, so each value is an upper bound on its reaction's energy in this cell. A lone atom was taken from a modified site. Bonds and moves are net changes, since a like atom can drop into the hole. Only these products were tried.", "from_the_starting_surface": [{"leaves_as": "Se(g)", "its_unpaired_electrons_in_r²SCAN+rVV10": 2, "energy_eV": {"r²SCAN+rVV10": 5.69, "RPBE": 4.64, "rev-vdW-DF2": 5.6, "HSE06": 5.48}, "methods_on_the_sign": "they agree", "bonds_cut": {"Mo–Se": 3}, "atoms_tried": 1, "largest_move_of_the_rest_Å": 0.07}]}, "the_modified_layer": {"about": "All in r²SCAN+rVV10, as means over each group. For the surface's own atoms, two numbers are the values before and after the modification. Bonds are judged by distance. A back bond joins two of the starting surface's atoms, other than H and terminal groups, and counts as broken once it's 25% longer or another atom has gone into it. ICOHP (more negative for a stronger covalent bond, and not a bond energy) and the bond order ICOBI come from our DFT code's own, still provisional projection, and compare only between bonds of the same elements. Bader's charges are left out where their basins are in doubt. Löwdin's depend on the projection, and show only trends.", "added_atoms": [{"atoms": "1 O, bonded to 3 Mo", "height_over_those_Å": 1.05, "Bader_charge_e": -1.07, "Löwdin_charge_e": -0.64, "O–Mo": {"length_Å": 2.095, "ICOHP_eV": -3.68, "ICOBI": 0.56}}], "lowest_and_highest_added_atom_over_the_starting_top_Å": [-0.61, -0.61], "mean_distance_to_the_nearest_like_added_atom_Å": {"O": 13.22}, "the_surface's_atoms": [{"atoms": "3 Mo, bonded to 1 O of the added atoms", "rise_Å": 0.0, "Bader_charge_e": [1.08, 1.25], "change_of_Löwdin_charge_e": 0.17, "back_bonds_an_atom": {"before": 6.0, "kept": 5.0, "lost_in_the_exchange": 1.0}, "kept_back_bonds": {"to": "Se", "length_Å": [2.527, 2.53], "ICOHP_eV": [-3.12, -3.12], "ICOBI": [0.65, 0.658]}}], "broken_back_bonds_in_the_cell": 0}, "levels_eV": {"about": "The edges are the highest filled and lowest empty levels on the mesh, from the vacuum over the top face.", "edges": {"r²SCAN+rVV10": {"before": {"whole_slab": [-5.58, -4.02]}, "after": {"whole_slab": [-5.67, -4.14]}}, "HSE06": {"before": {"whole_slab": [-5.73, -3.82]}, "after": {"whole_slab": [-5.82, -3.96]}}}, "rise_of_the_vacuum_level_over_the_held_atoms'_potential": {"r²SCAN+rVV10": 0.08, "RPBE": 0.08, "rev-vdW-DF2": 0.08, "HSE06": 0.09}}, "other_structures": {"others_that_r²SCAN+rVV10_relaxed_to_within_0.01_to_0.2_eV_a_cell": 0}, "structure": {"about": "Relaxed in r²SCAN+rVV10, in Cartesian Å, and without its 0 deepest atoms.", "cell": [[13.222, 0.0, 0.0], [-6.611, 11.45, 0.0], [0.0, 0.0, 23.0]], "added": ["O 1.65 0.95 4.70"], "others": ["Se 8.26 6.68 5.32", "Se 6.61 3.82 5.32", "Se 9.92 3.82 5.32", "Se 6.64 9.59 5.32", "Se -3.33 9.59 5.32", "Se 4.91 0.96 5.32", "Se 3.28 3.77 5.32", "Se 11.62 0.96 5.32", "Se 0.03 3.77 5.32", "Se 8.26 0.96 5.32", "Se 4.96 6.68 5.32", "Se -1.65 6.68 5.32", "Se 3.31 9.55 5.32", "Se -0.01 9.55 5.32", "Se 1.65 6.67 5.32", "Mo 6.62 7.64 3.66", "Mo -3.31 7.64 3.66", "Mo 6.60 1.91 3.66", "Mo 9.93 1.91 3.66", "Mo 4.95 4.76 3.66", "Mo -1.65 4.76 3.66", "Mo 8.26 4.77 3.66", "Mo 3.31 7.63 3.66", "Mo 1.65 10.50 3.66", "Mo 0.00 7.63 3.66", "Mo -1.66 10.50 3.66", "Mo 4.97 10.50 3.66", "Mo 1.65 4.76 3.66", "Mo -4.96 10.59 3.66", "Mo 3.23 1.86 3.66", "Mo 0.08 1.86 3.66", "Se 8.26 0.96 2.00", "Se 8.26 6.68 2.00", "Se 6.61 3.82 2.00", "Se 4.96 6.68 2.00", "Se -3.30 9.54 2.00", "Se 9.92 3.82 2.00", "Se -1.65 6.68 2.00", "Se 3.31 3.82 2.00", "Se 6.61 9.54 2.00", "Se 4.96 0.96 2.00", "Se 3.30 9.54 2.00", "Se 0.00 9.54 2.00", "Se 11.57 0.95 2.00", "Se 1.65 6.68 2.00", "Se 0.00 3.82 2.00", "Se 1.65 0.95 2.00"]}, "run_times": ["r²SCAN+rVV10 relaxation of the starting surface in our DFT code, with other functionals' single points (48 atoms): 2,055 s on 16 vCPUs (AMD EPYC 9755).", "r²SCAN+rVV10 relaxations of a gas in our DFT code, with other functionals' single points, 5 runs (1 to 3 atoms): 143 to 1,272 s each on 8 vCPUs (AMD EPYC, AMD EPYC 9755).", "r²SCAN+rVV10 relaxations of the surfaces that products leave behind, in our DFT code, with other functionals' single points (47 atoms): 3,136 s on 16 vCPUs (Intel Xeon Platinum 8488C).", "HSE06 single points in our DFT code, from r²SCAN+rVV10's states, 2 runs (47 to 48 atoms): 65 to 86 s each on one H100.", "basin hopping on the learned potential PET-MAD-S (1.6), 2 runs (48 atoms): 1,584 to 1,614 s each on 16 vCPUs (AMD EPYC 9755).", "r²SCAN+rVV10 relaxations of a coverage's candidates in our DFT code, with other functionals' single points (48 atoms): 1,949 s on 16 vCPUs (AMD EPYC 9755).", "relaxations with a learned potential, and not DFT (48 atoms): 1 s on one shared H100.", "a look for atoms to remove, on the learned potential PET-MAD-S (1.6): 1 s on 16 vCPUs (AMD EPYC 9755)."]}